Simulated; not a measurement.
{"formula": "La4Rh2Ag5", "space_group": "P2/m", "property": "plasma frequency and Fermi velocity", "method": {"name": "r²SCAN", "program": "The DFT code and BoltzTraP2 26.3.1", "known_error": "In our tests on 28 metals, its plasma frequencies missed the measured ones by 13% in the median and were mostly too high, most of all in the magnets Fe and FeSn, at 1.7 and 2.6 times the measured."}, "notes": ["BoltzTraP2 interpolated the bands from 1539 irreducible k-points. The sums over the Fermi surface are at 300 K, without spin–orbit coupling. The plasma frequency is Drude's, unscreened. All electrons are taken to have one mean free path λ, which isn't calculated. Correlations that make electrons heavier are left out."], "values": {"plasma_frequency_eV": 2.48, "rms_fermi_velocity_1e5_m_per_s": 3.46, "resistivity_times_mean_free_path_1e-16_ohm_m2": 30.1, "lowest_plasma_frequency_eV": 2.09, "highest_plasma_frequency_eV": 2.83, "resistivity_times_mean_free_path_along_best_axis_1e-16_ohm_m2": 24.5, "resistivity_times_mean_free_path_along_worst_axis_1e-16_ohm_m2": 39.1}, "structure": {"cell": {"a": 7.531, "b": 3.908, "c": 9.196, "beta": 94.53}, "sites": [["La", "2m", 0.2713, 0, 0.5665], ["La", "2m", 0.3122, 0, 0.1453], ["Rh", "2n", 0.4277, 0.5, 0.3476], ["Ag", "1b", 0, 0.5, 0], ["Ag", "2n", 0.0427, 0.5, 0.3197], ["Ag", "2n", 0.3097, 0.5, 0.8549]], "relaxed_in": "r²SCAN", "starting_structure": "a calculated one from the Alexandria database"}, "ground_state": {"method": "r²SCAN", "program": "dft", "energy_above_hull_meV_per_atom": 48, "magnetic_order": "none"}, "notes_on_the_results": {"notes": ["The plasma frequency is 2.83 eV along b, 2.45 at 13° from [10−1] and 2.09 at 24° from the normal to the bc plane, with a root mean square of 2.48. On their own k-mesh, these sums have 0.48 states per eV and atom at the Fermi level.", "The resistivity times λ is 24.5 × 10⁻¹⁶ Ω m² along b, 30.0 at 3° from [10−1] and 39.1 at 8° from [101], with a harmonic mean of 30.1."]}, "run_times": {"this_property": ["r²SCAN single point with band energies, 8 runs (11 atoms, 168 k-points): from 19 s (bands at 80 k-points) to 39 s (bands at 770 k-points) on 16 vCPUs (AMD EPYC), summing to 4.1 min.", "BoltzTraP2, band interpolation and Boltzmann transport, 4 runs (11 atoms): from 2 s (7 bands, 80 irreducible k-points) to 14 s (9 bands, 1,539 irreducible k-points) on 4 vCPUs (Intel Xeon), summing to 21 s.", "Together these used 67 vCPU-minutes."]}}